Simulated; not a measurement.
{"formula": "MgPTe3", "space_group": "R-3", "property": "electric field gradients and quadrupole couplings", "method": {"name": "r²SCAN+rVV10", "program": "dft", "known_error": "In our tests on 74 crystals, 83 quadrupole couplings of various elements lay typically 10% from the measured ones, and within 25% four times in five, though small ones can be far off."}, "notes": ["The gradients are for atoms at rest. Vzz is the tensor's principal value of largest size. A coupling is the size of eQVzz/h, for the isotope's tabulated quadrupole moment Q (Stone, IAEA, INDC(NDS)-0833, 2021).", "Spin–orbit coupling is left out, which can move the gradients at and beside Te. In our tests it moved some heavy elements' by next to nothing, and Bi's in Bi₂Se₃ by over half.", "The remaining notes are on the crystal's structure and ground state.", "The gap in r²SCAN+rVV10 is typically 20 to 30% too narrow, by our tests."], "structure": {"cell": {"a": 6.971, "c": 21.363}, "sites": [["Mg", "6c", 0, 0, 0.1707], ["P", "6c", 0, 0, 0.4473], ["Te", "18f", 0.0044, 0.3248, 0.0805]], "relaxed_in": "r²SCAN+rVV10", "starting_structure": "a calculated one from the Alexandria database"}, "values": {"sites": {"Mg": {"Vzz_1e21_V_per_m2": -0.156, "asymmetry": 0.0, "Vzz_axis": "along c", "isotope": "25Mg", "quadrupole_coupling_size_MHz": 0.75, "highest_NQR_line_MHz": 0.225}, "P": {"Vzz_1e21_V_per_m2": 1.46, "asymmetry": 0.0}, "Te": {"Vzz_1e21_V_per_m2": 78.7, "asymmetry": 0.04}}}, "ground_state": {"method": "r²SCAN+rVV10", "program": "dft", "energy_above_hull_meV_per_atom": 47, "magnetic_order": "none"}, "run_times": {"this_property": ["r²SCAN+rVV10 single point with electric field gradients (10 atoms, 162 k-points): 13 s on 4 vCPUs (AMD EPYC)."]}}